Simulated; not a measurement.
{"material": "amorphous Si₅₅K₃₀Na₁₅ oxide", "nominal_atomic_percent": {"K": 12.9, "Na": 6.45, "O": 56.99, "Si": 23.66}, "how_its_cells_were_made": "The learned potential PET-MAD-S 1.6 cooled 6 melts of about 102 atoms (starting temperature 3600 to 4100 K) at 80 to 90 K/ps, with its pressure corrected to DFT's, to 45% of their starting temperature, and then to 300 K in a few ps. VASP, in r²SCAN+rVV10 without spin, then relaxed each glass's atoms and volume at 0 K. Springs kept the hot anions from pairing. So fast a quench leaves more disorder than a real glass has, and the composition may really crystallise or unmix.", "cell": "Number 2 of 6. One cell's values scatter about the glass's.", "atoms_in_the_cell": {"K": 13, "Na": 7, "O": 58, "Si": 24}, "structure": {"method": "A learned potential's quench, last relaxed in r²SCAN+rVV10 by our DFT code.", "cubic_cell_side_angstrom": 11.544, "positions_angstrom": {"K": [[2.65, 6.41, 5.91], [7.1, 0.9, 3.74], [2.38, 3.35, 7.65], [6.94, 1.11, 10.74], [10.04, 0.6, 1.06], [7.31, 4.14, 2.03], [0.22, 9.24, 10.7], [6.11, 4.81, 9.13], [2.05, 0.96, 10.67], [0.58, 2.61, 4.84], [9.89, 7.83, 1.65], [10.85, 8.22, 7.74], [2.64, 7.29, 1.71]], "Na": [[0.25, 5.76, 9.94], [5.52, 9.3, 5.61], [4.89, 0.47, 8.22], [6.09, 9.5, 2.68], [0.37, 8.98, 4.35], [8.84, 10.82, 8.66], [0.95, 0.82, 2.64]], "O": [[7.04, 7.11, 6.67], [0.38, 5.88, 7.7], [7.46, 9.67, 4.5], [8.86, 2.71, 0.12], [10.82, 4.6, 0.42], [10.16, 7.22, 10.27], [4.05, 5.7, 11.43], [10.93, 3.53, 7.01], [7.56, 9.22, 9.43], [4.03, 9.78, 1.15], [11.34, 0.56, 6.33], [5.92, 1.87, 1.49], [11.03, 10.69, 8.67], [10.39, 3.75, 9.61], [7.83, 7.62, 11.48], [3.99, 6.75, 8.84], [0.26, 1.71, 8.62], [9.71, 5.6, 3.64], [5.28, 2.66, 4.98], [3.86, 2.93, 0.16], [3.04, 1.25, 4.52], [4.55, 11.33, 10.47], [9.5, 5.6, 6.32], [6.42, 9.85, 0.25], [1.89, 11.41, 7.74], [5.68, 8.63, 7.95], [7.3, 2.89, 6.57], [7.07, 0.48, 7.84], [2.59, 4.64, 9.92], [9.19, 1.89, 8.19], [8.5, 5.16, 10.83], [2.85, 3.81, 5.15], [0.25, 5.22, 5.18], [5.61, 4.91, 6.38], [9.25, 7.76, 4.91], [0.22, 4.25, 2.82], [8.33, 9.1, 7.08], [1.93, 7.21, 10.57], [1.32, 9.11, 6.31], [3.21, 9.25, 8.17], [8.79, 0.9, 5.79], [3.52, 10.57, 5.91], [4.99, 7.12, 4.92], [7.82, 6.83, 8.93], [4.87, 2.75, 7.7], [1.88, 4.61, 0.92], [3.37, 0.77, 1.56], [4.57, 8.66, 10.4], [5.07, 11.04, 3.89], [9.98, 10.1, 5.36], [3.88, 3.03, 2.77], [1.44, 10.61, 1.0], [2.57, 10.51, 3.34], [9.03, 10.04, 0.01], [0.44, 6.98, 3.13], [10.58, 0.63, 3.79], [0.55, 2.28, 1.02], [7.35, 5.76, 4.57]], "Si": [[7.77, 9.23, 11.05], [5.7, 3.27, 6.45], [0.46, 3.82, 1.27], [7.99, 1.51, 7.1], [4.87, 10.02, 11.26], [8.87, 6.18, 4.93], [4.37, 8.37, 8.83], [2.4, 10.02, 6.98], [3.62, 11.26, 4.41], [11.38, 5.6, 3.64], [6.13, 6.28, 5.62], [0.29, 0.21, 7.86], [4.37, 2.07, 1.53], [8.67, 6.74, 10.34], [10.55, 2.73, 8.37], [11.05, 5.14, 6.64], [7.3, 8.15, 8.02], [3.74, 2.77, 4.39], [3.09, 6.28, 10.13], [9.59, 3.95, 11.06], [2.84, 10.77, 1.71], [10.16, 0.18, 5.25], [3.12, 4.33, 11.48], [8.61, 9.18, 5.44]]}}, "density": {"method": "The volume that VASP's r²SCAN+rVV10 gave after the learned potential's quench.", "known_error": "It was 4% from the measured density (root mean square) in 45 oxide glasses and dense films.", "g_per_cm3": 2.45}, "thermal_conductivity": {"method": "Calculated by the harmonic theory of Allen and Feldman, in r²SCAN+rVV10 without spin, by our plane-wave PAW DFT code. That relaxed the cell's atoms again at its volume, to 0.003 eV/Å, and found its force constants by perturbation theory, at 500 eV and Γ. They were interpolated to 4×4×4 wavevectors, with the long-ranged forces of the Born charges. A mode's diffusivity sums its couplings to the others by the heat flux, and we gave that sum's delta function a Gaussian's standard deviation of 1.2 meV, which is four spacings of the lower half of the modes. The modes have Bose–Einstein statistics, and the structure is frozen at every temperature. Anharmonicity, the long free paths of sound waves, any electrons' heat and a film's interfaces are left out.", "known_error": "It usually reads low, and it failed its check on films. For about 55 bulk oxide glasses at room temperature, it gave a median 0.8 of the measured value, and 0.65 to 1.1 for eight in ten. About a quarter of those were measured as diffusivities, which we multiplied by our own heat capacities. For 19 oxide and nitride films the median was 0.8 too, but that range was 0.5 to 1.6, and it predicted the changes between one laboratory's films no better than assuming none. In–Zn and In–Ga–Zn oxides read 0.45 to 0.75, and no oxide of Hf or Zr could be checked. Other temperatures are nearly unchecked, and the cold values can be much lower still, as Si₃N₄'s was at 100 K.", "at_300_k_w_per_m_k": 0.686, "along_x_y_and_z_at_300_k_w_per_m_k": [0.62, 0.739, 0.699], "by_temperature_w_per_m_k": {"100 K": 0.387, "150 K": 0.506, "200 K": 0.585, "250 K": 0.643, "300 K": 0.686, "400 K": 0.746, "500 K": 0.784, "600 K": 0.809}}, "dielectric_response": {"method": "Perturbation theory in r²SCAN+rVV10 by our DFT code, on a shifted 2×2×2 mesh, with the ions' part from the harmonic modes at Γ. One soft mode can dominate that part in a cell.", "known_error": "These weren't themselves checked against measurements. In 356 oxide cells both constants were a median 2% above those of a method in VASP, whose static constant erred by about 25% against measured oxides. That one was 1.6 to 1.8 times too high for five of nine films with much La or Zr, and only 0.4 to 0.6 of the four highest measured constants, those of Nb₂O₅, SrTa₂O₆, LaLuO₃ and a bismuth borate.", "electronic_dielectric_constant": 2.28, "static_dielectric_constant": 7.27, "mean_born_charges_e": {"K": 1.17, "Na": 1.05, "O": -1.63, "Si": 2.99}}, "run_times": ["r²SCAN+rVV10 relaxation, perturbation theory with a field and Allen–Feldman sums in our DFT code (102 atoms): 516 s on 16 vCPUs (AMD EPYC)."]}